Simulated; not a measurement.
{"formula": "KInS2", "space_group": "C2/c", "property": "the gap, split-off energies, and Rashba and valley splittings of an insulator", "method": {"name": "a study of the band edges with spin–orbit coupling, starting from the crystal as relaxed in r²SCAN+rVV10", "program": "dft", "settings": {"functional": "r2SCAN"}, "run_in": "r²SCAN with spin–orbit coupling", "as_run": ["The DFT code calculated the crystal again in r²SCAN with spin–orbit coupling, self-consistently and with no atom moved."], "in_general": "The DFT code finds the band edges self-consistently with spin–orbit coupling, on the ground state's structure. A Rashba or other linear coefficient is half the slope at which the spins' branches part, from where time reversal joins them. In r²SCAN, split-off energies lie typically 5% under the measurements in Carrier and Wei (arXiv:cond-mat/0403409). One giant Rashba splitting matches Sakano's photoemission (arXiv:1205.3005). The gaps are too narrow. The DFT code gives the levels and spins. Our own scripts take their differences and slopes, and take the crystal field out of a split-off energy by Hopfield's model."}, "notes": ["The DFT code calculated the crystal again in r²SCAN with spin–orbit coupling, self-consistently and with no atom moved.", "The crystal has an inversion, which with time reversal keeps every level twofold, so no band's spins are split."], "structure": {"cell": {"a": 10.991, "b": 10.99, "c": 14.999, "beta": 101.72}, "sites": [["K", "8f", 0.0412, 0.1966, 0.3819], ["K", "8f", 0.2089, 0.4506, 0.1195], ["In", "8f", 0.0992, 0.1827, 0.6549], ["In", "8f", 0.1497, 0.4309, 0.8479], ["S", "4e", 0, 0.4336, 0.25], ["S", "4e", 0, 0.9536, 0.25], ["S", "8f", 0.0443, 0.3146, 0.9494], ["S", "8f", 0.2008, 0.0627, 0.5522], ["S", "8f", 0.2387, 0.1959, 0.2447]], "relaxed_in": "r²SCAN+rVV10", "starting_structure": "a measured one from the Crystallography Open Database"}, "values": {"band_gap_with_spin–orbit_coupling_in_r²SCAN_in_eV": 2.69, "split-off_energy_of_the_valence_edge_in_r²SCAN_in_eV": null, "spin_splitting_at_the_valence_edge_in_r²SCAN_in_meV": 0, "linear_coefficient_of_the_valence_edge's_spin_splitting_in_r²SCAN_in_eV_Å": 0, "share_of_Rashba's_pattern_in_the_valence_edge's_spins_in_r²SCAN_in_%": 0, "share_of_the_valence_edge's_spins_on_one_axis_in_r²SCAN_in_%": null, "overall_share_of_the_valence_edge's_spins_on_one_axis_in_r²SCAN_in_%": null, "split-off_energy_of_the_conduction_edge_in_r²SCAN_in_eV": null, "spin_splitting_at_the_conduction_edge_in_r²SCAN_in_meV": 0, "linear_coefficient_of_the_conduction_edge's_spin_splitting_in_r²SCAN_in_eV_Å": 0, "share_of_Rashba's_pattern_in_the_conduction_edge's_spins_in_r²SCAN_in_%": 0, "share_of_the_conduction_edge's_spins_on_one_axis_in_r²SCAN_in_%": null, "overall_share_of_the_conduction_edge's_spins_on_one_axis_in_r²SCAN_in_%": null, "valley_splitting_of_the_valence_edge_in_r²SCAN_in_meV": 0}, "notes_on_the_results": {"notes": ["Band gap with the coupling: 2.69 eV, direct, at Γ, against 2.71 eV without it.", "Without the coupling, neither edge is a threefold level that lies clear of the other bands, so no split-off energy is given."]}, "run_times": {"this_calculation": ["r²SCAN single point (32 atoms, 16 k-points): 29 s on 4 vCPUs (Intel Xeon).", "r²SCAN single point (32 atoms, 48 k-points): 11 s on 16 vCPUs (AMD EPYC).", "r²SCAN single point with band energies, 2 runs (32 atoms, 16 k-points): 7 s (bands at 5 k-points) and 29 s (bands at 51 k-points) on 16 vCPUs.", "r²SCAN+SOC single point with band energies (32 atoms, 16 k-points, with a search for the band edges over many further k-points): 32 s on 16 vCPUs (AMD EPYC).", "Together these used 23 vCPU-minutes."]}}